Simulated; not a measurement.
{"formula": "Y3TiPt12", "space_group": "P4/mmm", "property": "orbital make-up of the electronic states", "method": {"name": "r²SCAN, with Löwdin's projections of the states", "program": "our DFT code", "known_error": "In our tests on 61 crystals, our DFT code and VASP agreed within 0.05 eV on a centre and 1 point on a share nine times in ten, but another choice of orbitals often changes a share by 10 to 60% of itself, and typically moves a centre by 0.1 eV, or by 0.3 for an early metal's d and 0.7 for a metal's p."}, "notes": ["Our DFT code projects the states on free atoms' orbitals, made orthogonal by Löwdin's method, and our own script averages over energy, so counts and shares are approximate.", "A shell's centre is the mean energy of the middle 80% of its filled states, over all its element's atoms, and its marks are the means around their 10% and 90% points. Its count includes its share of the bonds, so a formally empty shell has one too.", "Energies are from the Fermi level, and states are counted down to −12 eV, or −17 for Y 4d and Ti 3d. A shell may have gaps between its marks, so its centre is a mean and needn't be a level. Weight in a distant band can pull a mark far out, and the centre too.", "Densities of states are of both spins, and are converged to about 5%, except beside narrow peaks and in dips. Those at the Fermi level are averaged over about 0.1 eV, so beside a steep edge they take in its tail.", "The rest of the states lies in shells that aren't named, such as most elements' outer s, or in no orbital, as between the atoms. Most metals' empty p shells aren't projected on, so their neighbours' counts and shares take in part of that weight.", "The d shell of Y is wide enough to take in part of the neighbours' states, so its weight in the filled states and at the Fermi level can be too high.", "These states are calculated without spin–orbit coupling, which would split Pt 5d."], "structure": {"cell": {"a": 4.052, "c": 16.212}, "sites": [["Y", "1a", 0, 0, 0], ["Y", "2g", 0, 0, 0.2542], ["Ti", "1b", 0, 0, 0.5], ["Pt", "1c", 0.5, 0.5, 0], ["Pt", "1d", 0.5, 0.5, 0.5], ["Pt", "2h", 0.5, 0.5, 0.2571], ["Pt", "4i", 0, 0.5, 0.1281], ["Pt", "4i", 0, 0.5, 0.3863]], "relaxed_in": "r²SCAN", "starting_structure": "a calculated one from the Alexandria database"}, "values": {"filled_shells": {"Y 4d": {"electrons_per_atom": 2.2, "centre_eV": -3.39, "lower_mark_eV": -5.7, "upper_mark_eV": -0.7}, "Ti 3d": {"electrons_per_atom": 2.7, "centre_eV": -2.96, "lower_mark_eV": -5.8, "upper_mark_eV": -0.6}, "Pt 5d": {"electrons_per_atom": 9.0, "centre_eV": -3.21, "lower_mark_eV": -5.4, "upper_mark_eV": -1.1}}, "states_at_the_fermi_level_per_eV_per_atom": 0.59, "mean_states_per_eV_per_atom_in_ranges_from_the_fermi_level": {"−1.5 to 0 eV": 0.82, "−0.3 to 0 eV": 0.84, "0 to 0.3 eV": 0.4, "0 to 1.5 eV": 0.4}, "shares_at_the_fermi_level_percent": {"Pt 5d": 78, "Y 4d": 6, "Ti 3d": 4, "the rest": 13}, "states_at_the_fermi_level_per_eV_per_atom_of_its_element": {"Y 4d": 0.18, "Ti 3d": 0.37, "Pt 5d": 0.61}}, "ground_state": {"method": "r²SCAN", "program": "our DFT code", "energy_above_hull_meV_per_atom": 2, "magnetic_order": "none"}, "notes_on_the_results": {"notes": ["Within 1.5 eV of the Fermi level the density of states, per eV and atom and averaged over about 0.1 eV, is highest (1.18) at +1.45 eV. Within 1.5 eV of the Fermi level it is lowest (0.062) at +0.70 eV."]}, "run_times": {"this_property": ["Our DFT code, r²SCAN single point with density of states (16 atoms, 243 k-points, 1,024-point k-mesh for the density of states): 45 s on 16 vCPUs (Intel Xeon)."]}}